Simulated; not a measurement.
{"formula": "SrCuAlSe3", "space_group": "P2_1/m", "property": "infrared spectrum", "method": {"name": "r²SCAN, from the harmonic vibrations at Γ and the Born charges", "program": "dft", "known_error": "In our tests of r²SCAN on 200 measured infrared and Raman lines of 41 crystals, half of the frequencies were within 1.6% and nine in ten within 7%, soft ones worst, but no intensity was compared with a measurement."}, "notes": ["By symmetry, the optical modes are 12Ag + 6Bg, seen in Raman spectra alone; and 5Au + 10Bu, seen in infrared spectra alone.", "Only a few kinds of bond are examined in naming a mode's motion, so it may also stretch others.", "The lines are at their harmonic, transverse frequencies. Stability away from Γ wasn't calculated. Intensities are areas, averaged over directions and for a mole of the formula as it's written. A relative one has the largest as 100, and is null where symmetry forbids the line. Brackets give the direction of the field that is absorbed. Only the main shares of the kinetic energy are given.", "The remaining notes are on the crystal's structure and ground state.", "r²SCAN puts Cu's and Ag's filled d levels too high, so such a compound's gap is typically 0.6 to 1.1 eV too narrow, and can close."], "structure": {"cell": {"a": 8.087, "b": 3.926, "c": 8.738, "beta": 105.47}, "sites": [["Sr", "2e", 0.1955, 0.25, 0.2542], ["Cu", "2e", 0.0667, 0.25, 0.5783], ["Al", "2e", 0.6674, 0.25, 0.1502], ["Se", "2e", 0.1213, 0.25, 0.8678], ["Se", "2e", 0.5529, 0.25, 0.8529], ["Se", "2e", 0.7532, 0.25, 0.4527]], "relaxed_in": "r²SCAN", "starting_structure": "a calculated one from the Open Quantum Materials Database"}, "values": {"infrared_active_lines": 15, "strongest_line_cm-1": 166, "its_intensity_km_per_mol": 749, "total_intensity_km_per_mol": 2083, "highest_polar_longitudinal_frequency_cm-1": 348, "lines": [{"frequency_cm-1": 53, "symmetry": "Bu (⊥ b)", "relative_intensity": 0, "raman_active": false, "kinetic_energy": "Se 47%, Cu 29%, Sr 21%"}, {"frequency_cm-1": 64, "symmetry": "Ag", "relative_intensity": null, "raman_active": true, "kinetic_energy": "Sr 54%, Se 32%"}, {"frequency_cm-1": 71, "symmetry": "Au (∥ b)", "relative_intensity": 0, "raman_active": false, "kinetic_energy": "Cu 52%, Se 42%"}, {"frequency_cm-1": 77, "symmetry": "Bg", "relative_intensity": null, "raman_active": true, "kinetic_energy": "Sr 52%, Se 40%"}, {"frequency_cm-1": 87, "symmetry": "Ag", "relative_intensity": null, "raman_active": true, "kinetic_energy": "Sr 46%, Se 27%, Cu 25%"}, {"frequency_cm-1": 94, "symmetry": "Bg", "relative_intensity": null, "raman_active": true, "kinetic_energy": "Se 68%, Sr 19%"}, {"frequency_cm-1": 106, "symmetry": "Bu (⊥ b)", "relative_intensity": 6, "raman_active": false, "kinetic_energy": "Cu 37%, Sr 34%, Se 28%"}, {"frequency_cm-1": 107, "symmetry": "Au (∥ b)", "relative_intensity": 2, "raman_active": false, "kinetic_energy": "Sr 62%, Se 25%"}, {"frequency_cm-1": 110, "symmetry": "Bu (⊥ b)", "relative_intensity": 3, "raman_active": false, "kinetic_energy": "Se 57%, Sr 25%"}, {"frequency_cm-1": 111, "symmetry": "Au (∥ b)", "relative_intensity": 5, "raman_active": false, "kinetic_energy": "Se 85%"}, {"frequency_cm-1": 114, "symmetry": "Bg", "relative_intensity": null, "raman_active": true, "kinetic_energy": "Se 73%"}, {"frequency_cm-1": 116, "symmetry": "Ag", "relative_intensity": null, "raman_active": true, "kinetic_energy": "Cu 59%, Sr 24%", "motion": "stretches Cu–Se"}, {"frequency_cm-1": 121, "symmetry": "Ag", "relative_intensity": null, "raman_active": true, "kinetic_energy": "Se 61%, Sr 29%"}, {"frequency_cm-1": 125, "symmetry": "Bu (⊥ b)", "relative_intensity": 32, "raman_active": false, "kinetic_energy": "Sr 65%, Se 32%"}, {"frequency_cm-1": 126, "symmetry": "Au (∥ b)", "relative_intensity": 8, "raman_active": false, "kinetic_energy": "Se 67%, Cu 24%", "motion": "stretches Cu–Se"}, {"frequency_cm-1": 129, "symmetry": "Ag", "relative_intensity": null, "raman_active": true, "kinetic_energy": "Se 69%, Sr 18%"}, {"frequency_cm-1": 134, "symmetry": "Bg", "relative_intensity": null, "raman_active": true, "kinetic_energy": "Se 55%, Al 31%"}, {"frequency_cm-1": 151, "symmetry": "Ag", "relative_intensity": null, "raman_active": true, "kinetic_energy": "Se 63%, Cu 31%"}, {"frequency_cm-1": 152, "symmetry": "Bu (⊥ b)", "relative_intensity": 5, "raman_active": false, "kinetic_energy": "Se 72%, Cu 25%"}, {"frequency_cm-1": 156, "symmetry": "Ag", "relative_intensity": null, "raman_active": true, "kinetic_energy": "Se 77%, Sr 21%"}, {"frequency_cm-1": 166, "symmetry": "Au (∥ b)", "relative_intensity": 100, "raman_active": false, "kinetic_energy": "Al 74%, Se 23%", "motion": "stretches Al–Se"}, {"frequency_cm-1": 172, "symmetry": "Ag", "relative_intensity": null, "raman_active": true, "kinetic_energy": "Se 98%", "motion": "stretches Cu–Se"}, {"frequency_cm-1": 173, "symmetry": "Bg", "relative_intensity": null, "raman_active": true, "kinetic_energy": "Al 50%, Se 45%", "motion": "stretches Al–Se"}, {"frequency_cm-1": 176, "symmetry": "Bu (⊥ b)", "relative_intensity": 0, "raman_active": false, "kinetic_energy": "Se 83%"}, {"frequency_cm-1": 186, "symmetry": "Bu (⊥ b)", "relative_intensity": 15, "raman_active": false, "kinetic_energy": "Se 61%, Cu 32%", "motion": "stretches Cu–Se"}, {"frequency_cm-1": 189, "symmetry": "Bu (⊥ b)", "relative_intensity": 4, "raman_active": false, "kinetic_energy": "Se 82%, Cu 16%", "motion": "stretches Cu–Se"}, {"frequency_cm-1": 193, "symmetry": "Ag", "relative_intensity": null, "raman_active": true, "kinetic_energy": "Se 95%"}, {"frequency_cm-1": 199, "symmetry": "Bg", "relative_intensity": null, "raman_active": true, "kinetic_energy": "Cu 79%, Se 19%", "motion": "stretches Cu–Se"}, {"frequency_cm-1": 203, "symmetry": "Ag", "relative_intensity": null, "raman_active": true, "kinetic_energy": "Cu 54%, Se 44%", "motion": "stretches Cu–Se"}, {"frequency_cm-1": 257, "symmetry": "Ag", "relative_intensity": null, "raman_active": true, "kinetic_energy": "Al 82%", "motion": "stretches Al–Se"}, {"frequency_cm-1": 265, "symmetry": "Bu (⊥ b)", "relative_intensity": 61, "raman_active": false, "kinetic_energy": "Al 85%", "motion": "stretches Al–Se"}, {"frequency_cm-1": 319, "symmetry": "Bu (⊥ b)", "relative_intensity": 35, "raman_active": false, "kinetic_energy": "Al 87%", "motion": "stretches Al–Se"}, {"frequency_cm-1": 321, "symmetry": "Ag", "relative_intensity": null, "raman_active": true, "kinetic_energy": "Al 93%", "motion": "stretches Al–Se"}]}, "ground_state": {"method": "r²SCAN", "program": "dft", "energy_above_hull_meV_per_atom": 95, "magnetic_order": "none"}, "notes_on_the_results": {"notes": ["The Born charges, as means over directions and each element's atoms, are 2.74 for Sr, 0.63 for Cu, 3.28 for Al and −2.22 for Se. A line's dipole needn't follow from the mean Born charges, since their principal values run from 2.31 to 3.46 for Sr, from 0.27 to 0.89 for Cu, from 2.12 to 3.94 for Al and from −2.60 to −1.40 for Se."]}, "run_times": {"this_property": ["r²SCAN DFPT Γ-point phonons, permittivity and Born charges with their ground state (12 atoms, 80 k-points, 288-point k-mesh for the density and further k-points of its own for the field's response): 4.7 min on 16 vCPUs (Intel Xeon)."]}}